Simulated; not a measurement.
{"formula": "MgPtTe2", "space_group": "Immm", "property": "band gap", "method": {"name": "HSE06, without phonons or spin–orbit coupling, but for the values that name the coupling", "program": "dft", "known_error": "In our tests HSE06 closed several narrow gaps, of up to 0.3 eV, and an optical one of 0.75 eV. A zero can also be false where the real crystal has a lower symmetry."}, "notes": ["The calculation keeps the crystal's symmetry, so it could miss a gap that needs orbitals or charges to order, or atoms to pair."], "structure": {"cell": {"a": 3.889, "b": 4.42, "c": 12.504}, "sites": [["Mg", "2a", 0, 0, 0], ["Pt", "2c", 0.5, 0.5, 0], ["Te", "4j", 0.5, 0, 0.3533]], "relaxed_in": "r²SCAN+rVV10", "starting_structure": "a calculated one from the Alexandria database"}, "values": {"band_gap_eV": 0.0, "band_gap_with_spin_orbit_eV": 0.0}, "ground_state": {"method": "r²SCAN+rVV10", "program": "dft", "energy_above_hull_meV_per_atom": 111, "band_gap_eV": 0.0, "band_gap_with_spin_orbit_eV": 0.0, "magnetic_order": "none"}, "notes_on_the_results": {"notes": ["The valence and conduction bands overlap, by at least 0.29 eV.", "When HSE06 is made self-consistent with spin–orbit coupling, any gap is still under 0.05 eV."]}, "run_times": {"this_property": ["HSE06 single point with band energies (4 atoms, 144 k-points, bands at 5 k-points): 15 s on 16 vCPUs (Intel Xeon).", "HSE06 single point (4 atoms, 144 k-points): 8 s on 16 vCPUs (AMD EPYC).", "HSE06+SOC single point with band energies (4 atoms, 144 k-points, bands at 2 k-points): 51 s on 16 vCPUs (AMD EPYC).", "Together these used 20 vCPU-minutes."]}}